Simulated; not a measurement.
{"material": "amorphous SiTiO₄ on GaN", "family": "amorphous insulators on GaN and silicon carbide", "design": {"channel": "GaN", "host": "Si", "guest": "Ti", "share": 0.5, "nitrogen": 0}, "what": "one periodic stack of amorphous SiTiO₄ and GaN(0001), with two interfaces", "formula": "Ga120Ti19H18N120O85Si19", "method": "Quenched from the melt with the learned potential PET-MAD, and partly relaxed in r²SCAN with the channel's inner planes held. The barriers use this stack's line-up, HSE06 edges for the channel, and dielectric-dependent PBE0 edges for the vibrating glass. The channel is two mirrored halves, whose backs are capped with hydrogen and face each other across a gap.", "check_against_measurements": {"summary": "Barriers for holes were compared with 18 photoemission values from three groups, mostly of simple oxides on GaN. A change of insulator within one group's values was 0.63 eV off, against 1.03 eV for predicting no change, but among the metal oxides alone it was hardly better than predicting no change. Barriers for electrons failed the same check (1.6 eV off, no better than no change), and oxynitrides, the interface's own dipole and the other properties are unchecked.", "properties": {"barrier for holes": {"bar": "missed, with an error in a change of 0.63 eV, where 0.5 was allowed and predicting no change gives 1.03", "least_change_taken_as_resolved": "0.65 eV"}}, "failed": {"barrier for electrons": "an error in a change of 1.63 eV, against a bar of 0.50 and 1.60 for predicting no change"}}, "known_limit": "Against 12 measured cases on GaN and SiC, ten of this method's conduction edges were within about 0.8 eV, as often high as low. MgO's was about 3 eV too low, and that of an oxide of Al and Ti 1.5 eV too high. So a change in the barrier for electrons between insulators was no better than predicting none.", "caveats": ["By our own rule, a cell is partly crystallised if its cations' strongest Bragg peak is over half a perfect crystal's. Glassy ones have 0.15 to 0.4 of it, and some lie between.", "The hybrid's gaps of these glasses can miss those of real films by about 2 eV either way. Silica's is 9.9 eV against a measured 8.9 (Afanas'ev and Stesmans, 2000), and MgO's barriers on GaN are 2.3 eV for holes and 0.1 for electrons, against a measured 1.2 and 2.8 (Supardan and colleagues, 2019)."], "against_photoemission": "This very pair wasn't compared. In the check's SiO₂ on GaN, the barrier for holes is within 0.1 eV of the median of 2 series of measurements (whose values span 1.2 eV). In the check's TiO₂ on GaN, the insulator's conduction edge over the channel's valence edge is 0.53 eV above one group's measured value, and the barrier for holes is 0.34 eV above one group's measured value. This design may miss by another amount.", "quench_ps": 13.8, "partly_crystallised": false, "strongest_bragg_peak_of_the_cations": 0.209, "barriers_ev": {"electrons": 1.085, "holes": 2.343}, "r2scan_gap_at_one_k_point_ev": 2.125, "largest_force_left_ev_angstrom": 0.104, "structure_from_learned_potential": {"lattice_angstrom": [[9.567, 5.524, 0.0], [-9.567, 5.524, 0.0], [0.0, 0.0, 46.619]], "sites_fractional": [["Ga", 0.9982, 0.4953, 0.6026], ["Ga", 0.1599, 0.8322, 0.6008], ["Ga", 0.9959, 0.9963, 0.6006], ["Ga", 0.1637, 0.3282, 0.6034], ["Ga", 0.3293, 0.667, 0.6004], ["Ga", 0.3275, 0.1605, 0.6025], ["Ga", 0.502, 0.5078, 0.6026], ["Ga", 0.6622, 0.8371, 0.5992], ["Ga", 0.4946, 0.9976, 0.6005], ["Ga", 0.6661, 0.3339, 0.6019], ["Ga", 0.8325, 0.6671, 0.6003], ["Ga", 0.8316, 0.163, 0.604], ["N", 0.1618, 0.6648, 0.5883], ["N", 0.3276, 0.9982, 0.587], ["N", 0.1647, 0.1636, 0.5881], ["N", 0.3303, 0.4963, 0.5891], ["N", 0.4947, 0.8332, 0.5861], ["N", 0.4952, 0.3344, 0.5903], ["N", 0.6645, 0.6687, 0.5872], ["N", 0.8311, 0.9997, 0.5874], ["N", 0.6664, 0.1661, 0.5891], ["N", 0.8335, 0.4987, 0.588], ["N", 0.9951, 0.8324, 0.5863], ["N", 0.9983, 0.3276, 0.5888], ["Ga", 0.1657, 0.6663, 0.5463], ["Ga", 0.3323, 0.9999, 0.5458], ["Ga", 0.1667, 0.1665, 0.5464], ["Ga", 0.3329, 0.4989, 0.5467], ["Ga", 0.4992, 0.8336, 0.5452], ["Ga", 0.499, 0.3334, 0.547], ["Ga", 0.6664, 0.6669, 0.5457], ["Ga", 0.8334, 0.0006, 0.5459], ["Ga", 0.6675, 0.1666, 0.5468], ["Ga", 0.834, 0.4998, 0.5463], ["Ga", 0.9995, 0.8335, 0.5454], ["Ga", 0.9998, 0.332, 0.5469], ["N", 0.0, 0.5, 0.5324], ["N", 0.1667, 0.8333, 0.5324], ["N", 0.0, 0.0, 0.5324], ["N", 0.1667, 0.3333, 0.5324], ["N", 0.3333, 0.6667, 0.5324], ["N", 0.3333, 0.1667, 0.5324], ["N", 0.5, 0.5, 0.5324], ["N", 0.6667, 0.8333, 0.5324], ["N", 0.5, 0.0, 0.5324], ["N", 0.6667, 0.3333, 0.5324], ["N", 0.8333, 0.6667, 0.5324], ["N", 0.8333, 0.1667, 0.5324], ["Ga", 0.0, 0.5, 0.4904], ["Ga", 0.1667, 0.8333, 0.4904], ["Ga", 0.0, 0.0, 0.4904], ["Ga", 0.1667, 0.3333, 0.4904], ["Ga", 0.3333, 0.6667, 0.4904], ["Ga", 0.3333, 0.1667, 0.4904], ["Ga", 0.5, 0.5, 0.4904], ["Ga", 0.6667, 0.8333, 0.4904], ["Ga", 0.5, 0.0, 0.4904], ["Ga", 0.6667, 0.3333, 0.4904], ["Ga", 0.8333, 0.6667, 0.4904], ["Ga", 0.8333, 0.1667, 0.4904], ["N", 0.1667, 0.6667, 0.4767], ["N", 0.3333, 1.0, 0.4767], ["N", 0.1667, 0.1667, 0.4767], ["N", 0.3333, 0.5, 0.4767], ["N", 0.5, 0.8333, 0.4767], ["N", 0.5, 0.3333, 0.4767], ["N", 0.6667, 0.6667, 0.4767], ["N", 0.8333, 1.0, 0.4767], ["N", 0.6667, 0.1667, 0.4767], ["N", 0.8333, 0.5, 0.4767], ["N", 0.0, 0.8333, 0.4767], ["N", 1.0, 0.3333, 0.4767], ["Ga", 0.1667, 0.6667, 0.4347], ["Ga", 0.3333, 1.0, 0.4347], ["Ga", 0.1667, 0.1667, 0.4347], ["Ga", 0.3333, 0.5, 0.4347], ["Ga", 0.5, 0.8333, 0.4347], ["Ga", 0.5, 0.3333, 0.4347], ["Ga", 0.6667, 0.6667, 0.4347], ["Ga", 0.8333, 1.0, 0.4347], ["Ga", 0.6667, 0.1667, 0.4347], ["Ga", 0.8333, 0.5, 0.4347], ["Ga", 0.0, 0.8333, 0.4347], ["Ga", 1.0, 0.3333, 0.4347], ["N", 0.0, 0.5, 0.421], ["N", 0.1667, 0.8333, 0.421], ["N", 0.0, 0.0, 0.421], ["N", 0.1667, 0.3333, 0.421], ["N", 0.3333, 0.6667, 0.421], ["N", 0.3333, 0.1667, 0.421], ["N", 0.5, 0.5, 0.421], ["N", 0.6667, 0.8333, 0.421], ["N", 0.5, 0.0, 0.421], ["N", 0.6667, 0.3333, 0.421], ["N", 0.8333, 0.6667, 0.421], ["N", 0.8333, 0.1667, 0.421], ["Ga", 0.0, 0.5, 0.379], ["Ga", 0.1667, 0.8333, 0.379], ["Ga", 0.0, 0.0, 0.379], ["Ga", 0.1667, 0.3333, 0.379], ["Ga", 0.3333, 0.6667, 0.379], ["Ga", 0.3333, 0.1667, 0.379], ["Ga", 0.5, 0.5, 0.379], ["Ga", 0.6667, 0.8333, 0.379], ["Ga", 0.5, 0.0, 0.379], ["Ga", 0.6667, 0.3333, 0.379], ["Ga", 0.8333, 0.6667, 0.379], ["Ga", 0.8333, 0.1667, 0.379], ["N", 0.1667, 0.6667, 0.3653], ["N", 0.3333, 1.0, 0.3653], ["N", 0.1667, 0.1667, 0.3653], ["N", 0.3333, 0.5, 0.3653], ["N", 0.5, 0.8333, 0.3653], ["N", 0.5, 0.3333, 0.3653], ["N", 0.6667, 0.6667, 0.3653], ["N", 0.8333, 1.0, 0.3653], ["N", 0.6667, 0.1667, 0.3653], ["N", 0.8333, 0.5, 0.3653], ["N", 0.0, 0.8333, 0.3653], ["N", 1.0, 0.3333, 0.3653], ["H", 0.3333, 1.0, 0.3434], ["H", 0.1667, 0.1667, 0.3434], ["H", 0.3333, 0.5, 0.3434], ["H", 0.5, 0.8333, 0.3434], ["H", 0.6667, 0.6667, 0.3434], ["H", 0.6667, 0.1667, 0.3434], ["H", 0.8333, 0.5, 0.3434], ["H", 0.0, 0.8333, 0.3434], ["H", 1.0, 0.3333, 0.3434], ["Ga", 0.9903, 0.4992, 0.999], ["Ga", 0.166, 0.8354, 0.0064], ["Ga", 0.0014, 0.0087, 0.0004], ["Ga", 0.1633, 0.3399, 0.999], ["Ga", 0.3307, 0.6667, 0.9971], ["Ga", 0.3323, 0.1761, 0.0007], ["Ga", 0.4993, 0.504, 0.0019], ["Ga", 0.6693, 0.8392, 0.9993], ["Ga", 0.5003, 0.0028, 0.9955], ["Ga", 0.6623, 0.3339, 0.0024], ["Ga", 0.8287, 0.6682, 0.9985], ["Ga", 0.8322, 0.1715, 0.0011], ["N", 0.1629, 0.6666, 0.013], ["N", 0.3337, 0.0053, 0.0121], ["N", 0.166, 0.1742, 0.014], ["N", 0.3314, 0.5044, 0.0137], ["N", 0.4971, 0.8348, 0.0114], ["N", 0.4959, 0.3356, 0.0163], ["N", 0.6669, 0.673, 0.0138], ["N", 0.8349, 0.0046, 0.0147], ["N", 0.6616, 0.1639, 0.0137], ["N", 0.8279, 0.5042, 0.0144], ["N", 0.9993, 0.838, 0.0131], ["N", 0.9967, 0.3387, 0.0143], ["Ga", 0.1665, 0.6644, 0.0557], ["Ga", 0.3361, 0.0027, 0.0555], ["Ga", 0.1667, 0.1683, 0.0556], ["Ga", 0.3329, 0.5003, 0.0552], ["Ga", 0.4995, 0.8333, 0.0541], ["Ga", 0.4996, 0.3338, 0.0567], ["Ga", 0.6669, 0.6678, 0.0554], ["Ga", 0.8333, 0.0005, 0.0558], ["Ga", 0.6657, 0.1654, 0.0553], ["Ga", 0.8328, 0.5007, 0.0557], ["Ga", 0.998, 0.8336, 0.0559], ["Ga", 0.9997, 0.3339, 0.0556], ["N", 0.0, 0.5, 0.0694], ["N", 0.1667, 0.8333, 0.0694], ["N", 0.0, 0.0, 0.0694], ["N", 0.1667, 0.3333, 0.0694], ["N", 0.3333, 0.6667, 0.0694], ["N", 0.3333, 0.1667, 0.0694], ["N", 0.5, 0.5, 0.0694], ["N", 0.6667, 0.8333, 0.0694], ["N", 0.5, 0.0, 0.0694], ["N", 0.6667, 0.3333, 0.0694], ["N", 0.8333, 0.6667, 0.0694], ["N", 0.8333, 0.1667, 0.0694], ["Ga", 0.0, 0.5, 0.1114], ["Ga", 0.1667, 0.8333, 0.1114], ["Ga", 0.0, 0.0, 0.1114], ["Ga", 0.1667, 0.3333, 0.1114], ["Ga", 0.3333, 0.6667, 0.1114], ["Ga", 0.3333, 0.1667, 0.1114], ["Ga", 0.5, 0.5, 0.1114], ["Ga", 0.6667, 0.8333, 0.1114], ["Ga", 0.5, 0.0, 0.1114], ["Ga", 0.6667, 0.3333, 0.1114], ["Ga", 0.8333, 0.6667, 0.1114], ["Ga", 0.8333, 0.1667, 0.1114], ["N", 0.1667, 0.6667, 0.1252], ["N", 0.3333, 1.0, 0.1252], ["N", 0.1667, 0.1667, 0.1252], ["N", 0.3333, 0.5, 0.1252], ["N", 0.5, 0.8333, 0.1252], ["N", 0.5, 0.3333, 0.1252], ["N", 0.6667, 0.6667, 0.1252], ["N", 0.8333, 1.0, 0.1252], ["N", 0.6667, 0.1667, 0.1252], ["N", 0.8333, 0.5, 0.1252], ["N", 0.0, 0.8333, 0.1252], ["N", 1.0, 0.3333, 0.1252], ["Ga", 0.1667, 0.6667, 0.1671], ["Ga", 0.3333, 1.0, 0.1671], ["Ga", 0.1667, 0.1667, 0.1671], ["Ga", 0.3333, 0.5, 0.1671], ["Ga", 0.5, 0.8333, 0.1671], ["Ga", 0.5, 0.3333, 0.1671], ["Ga", 0.6667, 0.6667, 0.1671], ["Ga", 0.8333, 1.0, 0.1671], ["Ga", 0.6667, 0.1667, 0.1671], ["Ga", 0.8333, 0.5, 0.1671], ["Ga", 0.0, 0.8333, 0.1671], ["Ga", 1.0, 0.3333, 0.1671], ["N", 0.0, 0.5, 0.1809], ["N", 0.1667, 0.8333, 0.1809], ["N", 0.0, 0.0, 0.1809], ["N", 0.1667, 0.3333, 0.1809], ["N", 0.3333, 0.6667, 0.1809], ["N", 0.3333, 0.1667, 0.1809], ["N", 0.5, 0.5, 0.1809], ["N", 0.6667, 0.8333, 0.1809], ["N", 0.5, 0.0, 0.1809], ["N", 0.6667, 0.3333, 0.1809], ["N", 0.8333, 0.6667, 0.1809], ["N", 0.8333, 0.1667, 0.1809], ["Ga", 0.0, 0.5, 0.2228], ["Ga", 0.1667, 0.8333, 0.2228], ["Ga", 0.0, 0.0, 0.2228], ["Ga", 0.1667, 0.3333, 0.2228], ["Ga", 0.3333, 0.6667, 0.2228], ["Ga", 0.3333, 0.1667, 0.2228], ["Ga", 0.5, 0.5, 0.2228], ["Ga", 0.6667, 0.8333, 0.2228], ["Ga", 0.5, 0.0, 0.2228], ["Ga", 0.6667, 0.3333, 0.2228], ["Ga", 0.8333, 0.6667, 0.2228], ["Ga", 0.8333, 0.1667, 0.2228], ["N", 0.1667, 0.6667, 0.2366], ["N", 0.3333, 1.0, 0.2366], ["N", 0.1667, 0.1667, 0.2366], ["N", 0.3333, 0.5, 0.2366], ["N", 0.5, 0.8333, 0.2366], ["N", 0.5, 0.3333, 0.2366], ["N", 0.6667, 0.6667, 0.2366], ["N", 0.8333, 1.0, 0.2366], ["N", 0.6667, 0.1667, 0.2366], ["N", 0.8333, 0.5, 0.2366], ["N", 0.0, 0.8333, 0.2366], ["N", 1.0, 0.3333, 0.2366], ["H", 0.3333, 1.0, 0.2585], ["H", 0.1667, 0.1667, 0.2585], ["H", 0.3333, 0.5, 0.2585], ["H", 0.5, 0.8333, 0.2585], ["H", 0.6667, 0.6667, 0.2585], ["H", 0.6667, 0.1667, 0.2585], ["H", 0.8333, 0.5, 0.2585], ["H", 0.0, 0.8333, 0.2585], ["H", 1.0, 0.3333, 0.2585], ["O", 0.2376, 0.7323, 0.72], ["O", 0.1102, 0.473, 0.6943], ["O", 0.7984, 0.3613, 0.9143], ["O", 0.5512, 0.315, 0.7238], ["O", 0.0857, 0.4981, 0.9193], ["O", 0.0947, 0.7609, 0.8165], ["Si", 0.1088, 0.8061, 0.6714], ["O", 0.7156, 0.8777, 0.9611], ["O", 0.841, 0.7049, 0.9603], ["O", 0.8325, 0.1647, 0.9618], ["Si", 0.4106, 0.8466, 0.8682], ["O", 0.4572, 0.2784, 0.8298], ["Ti", 0.0505, 0.2701, 0.7979], ["O", 0.9134, 0.1085, 0.8148], ["O", 0.9777, 0.5225, 0.7931], ["Si", 0.3891, 0.0453, 0.6605], ["Si", 0.501, 0.7132, 0.6527], ["O", 0.9897, 0.0049, 0.6405], ["Si", 0.9395, 0.4939, 0.928], ["Ti", 0.4407, 0.0983, 0.8241], ["Ti", 0.868, 0.7374, 0.9232], ["O", 0.0565, 0.8692, 0.6982], ["O", 0.5241, 0.4981, 0.7909], ["O", 0.6378, 0.8534, 0.6387], ["O", 0.2829, 0.0473, 0.8035], ["O", 0.7553, 0.7908, 0.6783], ["O", 0.9957, 0.076, 0.6899], ["O", 0.112, 0.8298, 0.638], ["O", 0.7192, 0.8209, 0.8129], ["Si", 0.3771, 0.2325, 0.722], ["O", 0.3851, 0.9663, 0.8522], ["O", 0.9243, 0.2898, 0.7677], ["O", 0.8199, 0.6631, 0.6388], ["O", 0.1804, 0.2, 0.9086], ["O", 0.2951, 0.2382, 0.6939], ["O", 0.5807, 0.0695, 0.8128], ["Ti", 0.8463, 0.0315, 0.9448], ["O", 0.2911, 0.6868, 0.8592], ["Si", 0.4317, 0.9924, 0.9251], ["Si", 0.2554, 0.3543, 0.8942], ["O", 0.292, 0.642, 0.9588], ["O", 0.549, 0.5912, 0.6437], ["O", 0.541, 0.3579, 0.9192], ["Si", 0.8837, 0.9513, 0.8222], ["O", 0.6604, 0.3452, 0.6405], ["Ti", 0.161, 0.1584, 0.6649], ["O", 0.3304, 0.0696, 0.7286], ["O", 0.1156, 0.4224, 0.8198], ["O", 0.9534, 0.0824, 0.7467], ["Ti", 0.6358, 0.809, 0.714], ["Ti", 0.1304, 0.8955, 0.7906], ["O", 0.31, 0.4788, 0.9175], ["Si", 0.1438, 0.5619, 0.7237], ["O", 0.1427, 0.3646, 0.9613], ["Ti", 0.9529, 0.9444, 0.7263], ["O", 0.4335, 0.78, 0.796], ["O", 0.6071, 0.2982, 0.9655], ["Si", 0.498, 0.3416, 0.9527], ["O", 0.5044, 0.1627, 0.6807], ["Si", 0.7063, 0.6408, 0.6621], ["O", 0.6674, 0.1678, 0.7408], ["O", 0.4551, 0.9865, 0.6381], ["Si", 0.9642, 0.6045, 0.8204], ["Ti", 0.3457, 0.7383, 0.7591], ["O", 0.2352, 0.5496, 0.7503], ["Si", 0.5141, 0.3813, 0.8582], ["Ti", 0.1648, 0.0647, 0.932], ["Ti", 0.1385, 0.5116, 0.8545], ["O", 0.5035, 0.7932, 0.7402], ["Ti", 0.3905, 0.3102, 0.7868], ["O", 0.5662, 0.8707, 0.8565], ["O", 0.2998, 0.1148, 0.6434], ["O", 0.5036, 0.2274, 0.7776], ["O", 0.1806, 0.2922, 0.6423], ["O", 0.756, 0.4102, 0.7623], ["O", 0.4694, 0.9707, 0.9572], ["O", 0.0309, 0.6429, 0.6787], ["O", 0.9928, 0.5219, 0.7371], ["O", 0.8373, 0.3756, 0.6849], ["O", 0.3361, 0.21, 0.9607], ["Si", 0.6157, 0.2728, 0.7517], ["O", 0.4954, 0.7171, 0.6868], ["O", 0.2773, 0.9116, 0.6807], ["O", 0.2884, 0.0021, 0.9249], ["O", 0.0228, 0.0493, 0.9611], ["O", 0.3392, 0.2981, 0.7494], ["O", 0.5927, 0.5449, 0.8478], ["O", 0.6202, 0.3347, 0.8717], ["O", 0.0696, 0.9048, 0.7509], ["O", 0.7817, 0.8037, 0.7339], ["O", 0.2511, 0.8444, 0.7654], ["O", 0.9856, 0.5368, 0.8494], ["Ti", 0.7882, 0.0988, 0.7464], ["O", 0.0127, 0.4604, 0.64], ["Si", 0.209, 0.4995, 0.9405], ["O", 0.4127, 0.8676, 0.9025], ["Ti", 0.6607, 0.3437, 0.6779], ["O", 0.3541, 0.6694, 0.6387], ["O", 0.8714, 0.9335, 0.8564], ["O", 0.698, 0.9848, 0.7746], ["O", 0.8191, 0.6076, 0.8157], ["O", 0.8315, 0.1253, 0.6431], ["Ti", 0.6639, 0.6207, 0.814], ["Si", 0.9109, 0.4331, 0.7649], ["Si", 0.9944, 0.4825, 0.6731], ["O", 0.9349, 0.6249, 0.9127], ["O", 0.941, 0.5016, 0.9622], ["O", 0.2069, 0.2626, 0.7967], ["O", 0.6666, 0.5145, 0.6838], ["O", 0.5578, 0.1305, 0.9095], ["O", 0.5108, 0.4851, 0.9636], ["Si", 0.6366, 0.2971, 0.9054], ["O", 0.7361, 0.9956, 0.7081], ["O", 0.7256, 0.7416, 0.9004], ["Ti", 0.7257, 0.8811, 0.8815], ["O", 0.38, 0.3617, 0.875], ["Ti", 0.5956, 0.9133, 0.8083], ["Ti", 0.8436, 0.9962, 0.6633], ["Ti", 0.2062, 0.8892, 0.7276], ["O", 0.7882, 0.0183, 0.9066], ["O", 0.1473, 0.3744, 0.8737], ["O", 0.0117, 0.9129, 0.9169], ["O", 0.9912, 0.9244, 0.8047]]}, "structure_after_r2scan": {"lattice_angstrom": [[9.567, 5.524, 0.0], [-9.567, 5.524, 0.0], [0.0, 0.0, 46.619]], "sites_fractional": [["Ga", 0.0031, 0.4959, 0.6038], ["Ga", 0.1644, 0.832, 0.6009], ["Ga", 0.0011, 0.9973, 0.6008], ["Ga", 0.1687, 0.3293, 0.6034], ["Ga", 0.3348, 0.6676, 0.6012], ["Ga", 0.3323, 0.1604, 0.6022], ["Ga", 0.5065, 0.5076, 0.6023], ["Ga", 0.6672, 0.8376, 0.5995], ["Ga", 0.4987, 0.9972, 0.5999], ["Ga", 0.6717, 0.3345, 0.6014], ["Ga", 0.837, 0.6666, 0.5998], ["Ga", 0.8359, 0.163, 0.6043], ["N", 0.1667, 0.6647, 0.5888], ["N", 0.3314, 0.9982, 0.5869], ["N", 0.1695, 0.1645, 0.5881], ["N", 0.3349, 0.4973, 0.5892], ["N", 0.4994, 0.8327, 0.5863], ["N", 0.5001, 0.3345, 0.5903], ["N", 0.6689, 0.6692, 0.5873], ["N", 0.8359, 0.0004, 0.5876], ["N", 0.6706, 0.1658, 0.589], ["N", 0.8393, 0.4991, 0.5879], ["N", 0.0001, 0.8332, 0.5866], ["N", 0.0021, 0.3286, 0.5893], ["Ga", 0.1662, 0.6661, 0.5466], ["Ga", 0.3326, 0.9997, 0.5457], ["Ga", 0.1672, 0.1666, 0.5464], ["Ga", 0.3333, 0.4991, 0.5467], ["Ga", 0.4996, 0.8332, 0.5453], ["Ga", 0.4996, 0.3335, 0.5469], ["Ga", 0.6669, 0.6671, 0.5457], ["Ga", 0.834, 0.0008, 0.546], ["Ga", 0.6681, 0.1665, 0.5467], ["Ga", 0.8351, 0.4999, 0.5462], ["Ga", 0.0001, 0.8338, 0.5455], ["Ga", 0.0001, 0.3323, 0.5471], ["N", 0.0, 0.5, 0.5324], ["N", 0.1667, 0.8333, 0.5324], ["N", 0.0, 0.0, 0.5324], ["N", 0.1667, 0.3333, 0.5324], ["N", 0.3333, 0.6667, 0.5324], ["N", 0.3333, 0.1667, 0.5324], ["N", 0.5, 0.5, 0.5324], ["N", 0.6667, 0.8333, 0.5324], ["N", 0.5, 0.0, 0.5324], ["N", 0.6667, 0.3333, 0.5324], ["N", 0.8333, 0.6667, 0.5324], ["N", 0.8333, 0.1667, 0.5324], ["Ga", 0.0, 0.5, 0.4904], ["Ga", 0.1667, 0.8333, 0.4904], ["Ga", 0.0, 0.0, 0.4904], ["Ga", 0.1667, 0.3333, 0.4904], ["Ga", 0.3333, 0.6667, 0.4904], ["Ga", 0.3333, 0.1667, 0.4904], ["Ga", 0.5, 0.5, 0.4904], ["Ga", 0.6667, 0.8333, 0.4904], ["Ga", 0.5, 0.0, 0.4904], ["Ga", 0.6667, 0.3333, 0.4904], ["Ga", 0.8333, 0.6667, 0.4904], ["Ga", 0.8333, 0.1667, 0.4904], ["N", 0.1667, 0.6667, 0.4767], ["N", 0.3333, 1.0, 0.4767], ["N", 0.1667, 0.1667, 0.4767], ["N", 0.3333, 0.5, 0.4767], ["N", 0.5, 0.8333, 0.4767], ["N", 0.5, 0.3333, 0.4767], ["N", 0.6667, 0.6667, 0.4767], ["N", 0.8333, 1.0, 0.4767], ["N", 0.6667, 0.1667, 0.4767], ["N", 0.8333, 0.5, 0.4767], ["N", 0.0, 0.8333, 0.4767], ["N", 1.0, 0.3333, 0.4767], ["Ga", 0.1667, 0.6667, 0.4347], ["Ga", 0.3333, 1.0, 0.4347], ["Ga", 0.1667, 0.1667, 0.4347], ["Ga", 0.3333, 0.5, 0.4347], ["Ga", 0.5, 0.8333, 0.4347], ["Ga", 0.5, 0.3333, 0.4347], ["Ga", 0.6667, 0.6667, 0.4347], ["Ga", 0.8333, 1.0, 0.4347], ["Ga", 0.6667, 0.1667, 0.4347], ["Ga", 0.8333, 0.5, 0.4347], ["Ga", 0.0, 0.8333, 0.4347], ["Ga", 1.0, 0.3333, 0.4347], ["N", 0.0, 0.5, 0.421], ["N", 0.1667, 0.8333, 0.421], ["N", 0.0, 0.0, 0.421], ["N", 0.1667, 0.3333, 0.421], ["N", 0.3333, 0.6667, 0.421], ["N", 0.3333, 0.1667, 0.421], ["N", 0.5, 0.5, 0.421], ["N", 0.6667, 0.8333, 0.421], ["N", 0.5, 0.0, 0.421], ["N", 0.6667, 0.3333, 0.421], ["N", 0.8333, 0.6667, 0.421], ["N", 0.8333, 0.1667, 0.421], ["Ga", 0.0, 0.5, 0.379], ["Ga", 0.1667, 0.8333, 0.379], ["Ga", 0.0, 0.0, 0.379], ["Ga", 0.1667, 0.3333, 0.379], ["Ga", 0.3333, 0.6667, 0.379], ["Ga", 0.3333, 0.1667, 0.379], ["Ga", 0.5, 0.5, 0.379], ["Ga", 0.6667, 0.8333, 0.379], ["Ga", 0.5, 0.0, 0.379], ["Ga", 0.6667, 0.3333, 0.379], ["Ga", 0.8333, 0.6667, 0.379], ["Ga", 0.8333, 0.1667, 0.379], ["N", 0.1667, 0.6667, 0.3653], ["N", 0.3333, 1.0, 0.3653], ["N", 0.1667, 0.1667, 0.3653], ["N", 0.3333, 0.5, 0.3653], ["N", 0.5, 0.8333, 0.3653], ["N", 0.5, 0.3333, 0.3653], ["N", 0.6667, 0.6667, 0.3653], ["N", 0.8333, 1.0, 0.3653], ["N", 0.6667, 0.1667, 0.3653], ["N", 0.8333, 0.5, 0.3653], ["N", 0.0, 0.8333, 0.3653], ["N", 1.0, 0.3333, 0.3653], ["H", 0.3333, 1.0, 0.3434], ["H", 0.1667, 0.1667, 0.3434], ["H", 0.3333, 0.5, 0.3434], ["H", 0.5, 0.8333, 0.3434], ["H", 0.6667, 0.6667, 0.3434], ["H", 0.6667, 0.1667, 0.3434], ["H", 0.8333, 0.5, 0.3434], ["H", 0.0, 0.8333, 0.3434], ["H", 1.0, 0.3333, 0.3434], ["Ga", 0.9903, 0.4967, 0.9989], ["Ga", 0.1663, 0.8333, 0.0063], ["Ga", 0.0036, 0.0068, 0.0008], ["Ga", 0.1647, 0.3374, 0.9994], ["Ga", 0.3308, 0.6633, 0.9969], ["Ga", 0.3329, 0.1734, 0.0009], ["Ga", 0.4998, 0.5009, 0.0013], ["Ga", 0.6698, 0.8368, 0.9993], ["Ga", 0.5, 0.9995, 0.9966], ["Ga", 0.6635, 0.3316, 0.0021], ["Ga", 0.83, 0.6667, 0.9988], ["Ga", 0.8337, 0.1694, 0.0009], ["N", 0.1633, 0.6643, 0.0126], ["N", 0.334, 0.0032, 0.0125], ["N", 0.1676, 0.1724, 0.0143], ["N", 0.333, 0.5023, 0.0137], ["N", 0.4974, 0.8315, 0.0117], ["N", 0.4971, 0.3334, 0.0161], ["N", 0.6671, 0.6699, 0.0136], ["N", 0.836, 0.0026, 0.0146], ["N", 0.6633, 0.1622, 0.0136], ["N", 0.8288, 0.5023, 0.0143], ["N", 0.9997, 0.8359, 0.0134], ["N", 0.9982, 0.337, 0.0142], ["Ga", 0.1664, 0.664, 0.0555], ["Ga", 0.336, 0.0025, 0.0557], ["Ga", 0.167, 0.1683, 0.0557], ["Ga", 0.3333, 0.5002, 0.0552], ["Ga", 0.4996, 0.8327, 0.0542], ["Ga", 0.4997, 0.3338, 0.0566], ["Ga", 0.6667, 0.6672, 0.0553], ["Ga", 0.8333, 0.0003, 0.0558], ["Ga", 0.6661, 0.1654, 0.0554], ["Ga", 0.8328, 0.5005, 0.0556], ["Ga", 0.9981, 0.8335, 0.0561], ["Ga", 0.9998, 0.3337, 0.0555], ["N", 0.0, 0.5, 0.0694], ["N", 0.1667, 0.8333, 0.0694], ["N", 0.0, 0.0, 0.0694], ["N", 0.1667, 0.3333, 0.0694], ["N", 0.3333, 0.6667, 0.0694], ["N", 0.3333, 0.1667, 0.0694], ["N", 0.5, 0.5, 0.0694], ["N", 0.6667, 0.8333, 0.0694], ["N", 0.5, 0.0, 0.0694], ["N", 0.6667, 0.3333, 0.0694], ["N", 0.8333, 0.6667, 0.0694], ["N", 0.8333, 0.1667, 0.0694], ["Ga", 0.0, 0.5, 0.1114], ["Ga", 0.1667, 0.8333, 0.1114], ["Ga", 0.0, 0.0, 0.1114], ["Ga", 0.1667, 0.3333, 0.1114], ["Ga", 0.3333, 0.6667, 0.1114], ["Ga", 0.3333, 0.1667, 0.1114], ["Ga", 0.5, 0.5, 0.1114], ["Ga", 0.6667, 0.8333, 0.1114], ["Ga", 0.5, 0.0, 0.1114], ["Ga", 0.6667, 0.3333, 0.1114], ["Ga", 0.8333, 0.6667, 0.1114], ["Ga", 0.8333, 0.1667, 0.1114], ["N", 0.1667, 0.6667, 0.1252], ["N", 0.3333, 1.0, 0.1252], ["N", 0.1667, 0.1667, 0.1252], ["N", 0.3333, 0.5, 0.1252], ["N", 0.5, 0.8333, 0.1252], ["N", 0.5, 0.3333, 0.1252], ["N", 0.6667, 0.6667, 0.1252], ["N", 0.8333, 1.0, 0.1252], ["N", 0.6667, 0.1667, 0.1252], ["N", 0.8333, 0.5, 0.1252], ["N", 0.0, 0.8333, 0.1252], ["N", 1.0, 0.3333, 0.1252], ["Ga", 0.1667, 0.6667, 0.1671], ["Ga", 0.3333, 1.0, 0.1671], ["Ga", 0.1667, 0.1667, 0.1671], ["Ga", 0.3333, 0.5, 0.1671], ["Ga", 0.5, 0.8333, 0.1671], ["Ga", 0.5, 0.3333, 0.1671], ["Ga", 0.6667, 0.6667, 0.1671], ["Ga", 0.8333, 1.0, 0.1671], ["Ga", 0.6667, 0.1667, 0.1671], ["Ga", 0.8333, 0.5, 0.1671], ["Ga", 0.0, 0.8333, 0.1671], ["Ga", 1.0, 0.3333, 0.1671], ["N", 0.0, 0.5, 0.1809], ["N", 0.1667, 0.8333, 0.1809], ["N", 0.0, 0.0, 0.1809], ["N", 0.1667, 0.3333, 0.1809], ["N", 0.3333, 0.6667, 0.1809], ["N", 0.3333, 0.1667, 0.1809], ["N", 0.5, 0.5, 0.1809], ["N", 0.6667, 0.8333, 0.1809], ["N", 0.5, 0.0, 0.1809], ["N", 0.6667, 0.3333, 0.1809], ["N", 0.8333, 0.6667, 0.1809], ["N", 0.8333, 0.1667, 0.1809], ["Ga", 0.0, 0.5, 0.2228], ["Ga", 0.1667, 0.8333, 0.2228], ["Ga", 0.0, 0.0, 0.2228], ["Ga", 0.1667, 0.3333, 0.2228], ["Ga", 0.3333, 0.6667, 0.2228], ["Ga", 0.3333, 0.1667, 0.2228], ["Ga", 0.5, 0.5, 0.2228], ["Ga", 0.6667, 0.8333, 0.2228], ["Ga", 0.5, 0.0, 0.2228], ["Ga", 0.6667, 0.3333, 0.2228], ["Ga", 0.8333, 0.6667, 0.2228], ["Ga", 0.8333, 0.1667, 0.2228], ["N", 0.1667, 0.6667, 0.2366], ["N", 0.3333, 1.0, 0.2366], ["N", 0.1667, 0.1667, 0.2366], ["N", 0.3333, 0.5, 0.2366], ["N", 0.5, 0.8333, 0.2366], ["N", 0.5, 0.3333, 0.2366], ["N", 0.6667, 0.6667, 0.2366], ["N", 0.8333, 1.0, 0.2366], ["N", 0.6667, 0.1667, 0.2366], ["N", 0.8333, 0.5, 0.2366], ["N", 0.0, 0.8333, 0.2366], ["N", 1.0, 0.3333, 0.2366], ["H", 0.3333, 1.0, 0.2585], ["H", 0.1667, 0.1667, 0.2585], ["H", 0.3333, 0.5, 0.2585], ["H", 0.5, 0.8333, 0.2585], ["H", 0.6667, 0.6667, 0.2585], ["H", 0.6667, 0.1667, 0.2585], ["H", 0.8333, 0.5, 0.2585], ["H", 0.0, 0.8333, 0.2585], ["H", 1.0, 0.3333, 0.2585], ["O", 0.2622, 0.7403, 0.72], ["O", 0.1207, 0.4757, 0.6972], ["O", 0.7962, 0.3527, 0.913], ["O", 0.5708, 0.3134, 0.7206], ["O", 0.083, 0.4785, 0.92], ["O", 0.1103, 0.7209, 0.8061], ["Si", 0.1244, 0.8097, 0.672], ["O", 0.7186, 0.8698, 0.9612], ["O", 0.8469, 0.6982, 0.9603], ["O", 0.8392, 0.1579, 0.9618], ["Si", 0.4328, 0.8384, 0.8704], ["O", 0.4671, 0.2786, 0.8272], ["Ti", 0.0821, 0.2674, 0.7949], ["O", 0.9533, 0.1104, 0.8141], ["O", 0.931, 0.4549, 0.7987], ["Si", 0.4028, 0.0474, 0.6597], ["Si", 0.5134, 0.7128, 0.6532], ["O", 0.0032, 0.0068, 0.6407], ["Si", 0.9392, 0.4791, 0.9279], ["Ti", 0.4615, 0.0947, 0.8294], ["Ti", 0.876, 0.7283, 0.9233], ["O", 0.0739, 0.875, 0.6984], ["O", 0.5616, 0.5135, 0.7911], ["O", 0.649, 0.8539, 0.6392], ["O", 0.3098, 0.0227, 0.8075], ["O", 0.7718, 0.7909, 0.6777], ["O", 0.0171, 0.0816, 0.6899], ["O", 0.1258, 0.8303, 0.6387], ["O", 0.7503, 0.8277, 0.8148], ["Si", 0.3986, 0.2508, 0.72], ["O", 0.4053, 0.9593, 0.8563], ["O", 0.9452, 0.2831, 0.7644], ["O", 0.8318, 0.6615, 0.6384], ["O", 0.187, 0.1909, 0.9076], ["O", 0.3186, 0.2564, 0.6918], ["O", 0.5995, 0.0695, 0.8155], ["Ti", 0.8529, 0.0234, 0.9454], ["O", 0.3205, 0.6804, 0.8592], ["Si", 0.4338, 0.9782, 0.9262], ["Si", 0.2595, 0.345, 0.8931], ["O", 0.29, 0.628, 0.9587], ["O", 0.5611, 0.5914, 0.6438], ["O", 0.5392, 0.3462, 0.9184], ["Si", 0.9178, 0.9531, 0.8235], ["O", 0.6813, 0.3505, 0.64], ["Ti", 0.1761, 0.1638, 0.6644], ["O", 0.3361, 0.0866, 0.7281], ["O", 0.1497, 0.4263, 0.8155], ["O", 0.9749, 0.0791, 0.7472], ["Ti", 0.6601, 0.8103, 0.7126], ["Ti", 0.1567, 0.887, 0.79], ["O", 0.3109, 0.4674, 0.9167], ["Si", 0.1737, 0.5719, 0.7257], ["O", 0.1497, 0.3506, 0.9611], ["Ti", 0.9744, 0.9426, 0.7261], ["O", 0.4644, 0.7859, 0.7956], ["O", 0.6094, 0.2951, 0.9652], ["Si", 0.4978, 0.3338, 0.9521], ["O", 0.5224, 0.1633, 0.6792], ["Si", 0.7183, 0.6397, 0.6615], ["O", 0.6756, 0.1515, 0.7406], ["O", 0.4622, 0.9815, 0.6376], ["Si", 0.9757, 0.5852, 0.8198], ["Ti", 0.383, 0.7559, 0.7581], ["O", 0.2832, 0.5666, 0.7488], ["Si", 0.5173, 0.372, 0.8567], ["Ti", 0.1707, 0.0562, 0.9318], ["Ti", 0.167, 0.5097, 0.8511], ["O", 0.5425, 0.8197, 0.7397], ["Ti", 0.4279, 0.3283, 0.7843], ["O", 0.5896, 0.8692, 0.8584], ["O", 0.3127, 0.1167, 0.6433], ["O", 0.5267, 0.238, 0.7744], ["O", 0.1899, 0.2957, 0.642], ["O", 0.781, 0.4073, 0.7544], ["O", 0.4686, 0.9599, 0.9586], ["O", 0.0468, 0.6481, 0.6807], ["O", 0.0409, 0.5442, 0.7455], ["O", 0.8527, 0.3806, 0.6867], ["O", 0.3372, 0.1998, 0.9603], ["Si", 0.6343, 0.2688, 0.748], ["O", 0.5113, 0.7142, 0.6875], ["O", 0.2933, 0.9176, 0.6813], ["O", 0.2896, 0.9867, 0.9253], ["O", 0.0279, 0.039, 0.9612], ["O", 0.3814, 0.3342, 0.7468], ["O", 0.6092, 0.5387, 0.8489], ["O", 0.6068, 0.3047, 0.8707], ["O", 0.0898, 0.8969, 0.7514], ["O", 0.8032, 0.8025, 0.7335], ["O", 0.2999, 0.8731, 0.7634], ["O", 0.0193, 0.5422, 0.8496], ["Ti", 0.8076, 0.095, 0.7464], ["O", 0.0274, 0.468, 0.6415], ["Si", 0.2096, 0.485, 0.9404], ["O", 0.424, 0.8531, 0.9048], ["Ti", 0.6767, 0.3467, 0.6773], ["O", 0.3661, 0.6694, 0.6395], ["O", 0.9046, 0.9418, 0.8578], ["O", 0.7289, 0.9931, 0.777], ["O", 0.8465, 0.6165, 0.8197], ["O", 0.8441, 0.1275, 0.6434], ["Ti", 0.6909, 0.6271, 0.8165], ["Si", 0.9253, 0.4223, 0.7652], ["Si", 0.0095, 0.4877, 0.6748], ["O", 0.9433, 0.6159, 0.9131], ["O", 0.9339, 0.4817, 0.9621], ["O", 0.235, 0.2555, 0.7932], ["O", 0.6793, 0.5154, 0.6837], ["O", 0.559, 0.1175, 0.9109], ["O", 0.5083, 0.4761, 0.963], ["Si", 0.6328, 0.2821, 0.9051], ["O", 0.7629, 0.9964, 0.7063], ["O", 0.7379, 0.736, 0.9], ["Ti", 0.7514, 0.8823, 0.8815], ["O", 0.3839, 0.3558, 0.8731], ["Ti", 0.622, 0.9182, 0.8097], ["Ti", 0.8588, 0.0006, 0.6638], ["Ti", 0.2345, 0.9015, 0.7274], ["O", 0.8052, 0.0167, 0.9068], ["O", 0.1536, 0.3662, 0.8718], ["O", 0.018, 0.9046, 0.917], ["O", 0.0236, 0.9152, 0.8079]]}, "definitions": "The barrier for holes is the channel's valence edge less the insulator's, and that for electrons is the insulator's conduction edge less the channel's. By our own rule, the glass's valence edge passes over one filled level for every 20 anions, which in oxides usually puts it 0.2 to 0.7 eV under the highest, and with nitrogen can put it further. Its conduction edge passes over up to as many empty levels that are spread over fewer than ten atoms.", "run_times": ["r²SCAN and HSE06 on the channel's crystal (4 atoms): 11 s on 16 vCPUs (Intel Xeon).", "melt, quench and vibrations of the glass with PET-MAD, 6 runs (108 atoms): 1,523 to 1,794 s each on 4 vCPUs (AMD EPYC).", "r²SCAN relaxation of the glass in the DFT code, 6 runs (108 atoms): 120 to 545 s each on 16 vCPUs (AMD EPYC, Intel Xeon).", "levels of the glass in the DFT code, once with HSE06 and twice with dielectric-dependent PBE0, 6 runs (108 atoms): 301 to 599 s each on 16 vCPUs (AMD EPYC, Intel Xeon).", "melt and quench of the insulator on the channel with PET-MAD, 10 runs (291 atoms): 601 to 1,738 s each on 16 vCPUs (AMD EPYC, Intel Xeon).", "r²SCAN relaxation of the stack in the DFT code, 10 runs (381 atoms): 398 to 721 s each on 16 vCPUs (AMD EPYC, Intel Xeon)."]}